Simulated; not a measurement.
{"title": "Selective deposition: H₂ [hydrogen] on what Ru(acac)₃ [tris(acetylacetonato)ruthenium] leaves on wurtzite CoO(0001) with 5.7 bridging OH per nm² (a model of cobalt's native oxide)", "notation": "A star marks what is bound to the surface. acac is acetylacetonato. Where an atom is called the face's, it may be the fragment's.", "series": [{"series": "Selective deposition: H₂ [hydrogen] on what Ru(acac)₃ [tris(acetylacetonato)ruthenium] leaves on each surface", "what_changes": "the surface"}, {"series": "Selective deposition: H₂ [hydrogen] on what each precursor leaves on wurtzite CoO(0001) with 5.7 bridging OH per nm² (a model of cobalt's native oxide)", "what_changes": "the precursor"}, {"series": "Selective deposition: each co-reactant on what Ru(acac)₃ [tris(acetylacetonato)ruthenium] leaves on wurtzite CoO(0001) with 5.7 bridging OH per nm² (a model of cobalt's native oxide)", "what_changes": "the co-reactant"}], "method": {"slab": "The slab was cut from the bulk crystal, with 3 bilayers, an OH across each pair of top Co, and H on half of its back's O, so that every Co is Co(II) with four bonds. The whole slab was relaxed, and its lowest bilayer then held. An anneal with a learned potential moved half of the OH to other pairs, which r²SCAN+rVV10 found lower. Its moments are opposed, in the lowest collinear order that a search found, and its lattice is kept hexagonal. It carries the product of the fastest first reaction that was found, Ru(acac)₃ → Ru(acac)₂* + acac*. For this record DFT relaxed all but the 40 held atoms of the slab's 163 (Co₄₈RuC₁₅H₃₇O₆₂), in a periodic cell of 12.74 by 12.74 Å at 120° (1.40 nm²) that is 30 Å high.", "dft": "Plane-wave PAW DFT in our DFT code, with a cutoff of 540 eV (around which the plane waves fade out), the Γ point alone, Gaussian smearing of 0.01 eV and a dipole correction. Each gas is one molecule in a box, at the same cutoff. Structures were converged on r²SCAN+rVV10's own forces, to 0.03 eV/Å unless a doubt says otherwise, by our optimiser, in which a learned potential only chooses the next point. Each energy is then a single point with a search for lower electronic states, magnetic ones included. That search keeps the slab's magnetic order. The values in HSE06-D3(BJ), optB88-vdW and rev-vdW-DF2 are such single points on r²SCAN+rVV10's structures, and not those methods' own minima or saddles. ωB97M-V was run only where r²SCAN+rVV10 gives the slab a gap of over 1.2 eV in all the states concerned.", "search_for_poses": "The bound state is the lowest unreacted one that the searches for reactions met, so only places near the reacting sites were tried.", "search_for_reactions": "The sorts of reaction were chosen by rule, from the molecule's groups and the face's sites. Each was searched with the potential PET-MAD (PET-MAD-S 1.6, learned from r²SCAN without spin), with D3(BJ) added, from many docked starts at a few sites of each kind, by climbing from half-made bonds and by driving them. A second search with a learned potential proposed further paths. DFT followed the likeliest paths of the likeliest sorts, going by their tops and by how firmly their products are held. A product is its own path's, and a lower one may lie at another site. A saddle has a negative curvature in DFT, and was followed down on both sides. No barrier was searched for between the gas, the bound state and a path's own start. A lower path, or another reaction altogether, may exist.", "warnings": "The optimiser's points go through the program's interface for dynamics, which can warn of a trajectory's energy whenever the search jumps to an unrelated structure. A real change of electronic state at a given structure shows against its single point, and is then listed as a doubt.", "states": "All of these are r²SCAN+rVV10's, unless a key names another method. An atom's number is its place in the cell, and a bonded neighbour is any atom within about 1.3 times the sum of the covalent radii, which at a saddle can be a mere contact. Energies count from the surface before the step, with any arriving gas far away. An imaginary wavenumber is from DFT's curvature along a direction that the optimiser's model gave, so its size is a lower limit. Atoms' moments are Hirshfeld's. A slab's gap and edges are those of the whole thin slab at its k-points, surface states and underside included, so they aren't the material's own. Where a molecule has no bound empty level, its LUMO is a state of its box. The dipole is the whole cell's, and is positive where its positive end is on top. Lists of vibrations hold the other atoms still, and so can give a smaller imaginary one. Positions are those of the molecule and the atoms that hold it, with the vacuum along +z."}, "known_errors": ["This method's transition states missed our check against measurements: r²SCAN+rVV10 put 18 of 19, mostly of small molecules on silicon and metals, lower against the gas than experiments do, and was off by 0.38 eV on average (76% of their mean size, or 3.7 decades in a rate at 250 °C), and rev-vdW-DF2 by 0.30 eV (59%). A second check judged r²SCAN+rVV10's mean errors by pass marks that we fixed beforehand. Its measurements are mostly of small molecules, and its desorptions mostly of weakly bound ones, near 200 K. The 55 free-energy barriers to desorption from metals were 22% off, mostly too high, which passes, but is no better than guessing one value for all (rev-vdW-DF2 was 30% off, mostly too low, and misses). Without Au and Ag r²SCAN+rVV10's error is 32%, which would miss. The 31 on bare oxides and graphite were 18% off, which passes (rev-vdW-DF2 was 29% off, and misses). The 20 prefactors of desorption were 1.5 decades off, mostly too high, which only just passes, but is no better than guessing one value for all. The 16 free-energy barriers to a first reaction on metals were 26% off, mostly too low, which misses (rev-vdW-DF2 was 26% off, mostly too low, and misses). The 14 free-energy barriers to a layer's decomposition on metals were 51% off, mostly too high, which misses, and is no better than guessing one value for all (rev-vdW-DF2 was 50% off, and misses). The worst was four times too high, in a perfect layer that left its fragments no free site, and 3 more layers gave no value. The 10 chances that a precursor reacts at a collision were 4.2 decades off, too high in 8, which misses, and is no better than guessing one value for all (rev-vdW-DF2 was 4.0 decades off, too high in 8, and misses). About half of those references are our estimates from the dose that saturates a face, whereas the calculation is for its best site. The 12 chances that H₂ or CH₄ reacts at a collision with a metal were 1.6 decades off, too high in 12, which passes (rev-vdW-DF2 was 1.0 decades off, too high in 10, and passes). The 43 full layers' densities were 27% off, which misses. On metals the outcome was right for 42 of 43 molecules that react on heating, and 18 of 27 that leave whole, which misses. Another 5 of its slowest cases hadn't ended. No rate was checked for a precursor of Mo, Ru or Hf, on a native oxide, or for any precursor on a layer.", "In r²SCAN+rVV10, 39 bound states moved by 0.02 eV on average (1% of the binding), and by 0.2 eV at most. The tops of 34 fastest reactions moved by 0.11 eV (11% of the barrier): four were lower by 0.1 to 0.5 eV, and three were higher, the worst by 0.8 and 1.2 eV. Once a slower reaction's top fell by 0.5 eV, which made it the fastest. Both searches share their potentials and their rules for sites, so they can miss the same path.", "Four cases with cobalt's spin, three of them on its oxide, were repeated in VASP as r²SCAN+rVV10 single points. Of their 14 energies, 12 agree within 0.03 eV (by 1% of their mean size, on average). The other two are 0.4 and 1.1 eV higher in VASP (32% and 24%), which kept another spin in the first, and probably another electronic state in the second. Two repeats on the metal didn't finish.", "Outside the rates, energies are electronic ones, extrapolated to no smearing, with no zero-point, thermal or entropy terms and no spin–orbit coupling. They hold for this slab and coverage, and the slab's size wasn't varied for this case.", "The face is one ideal slab, without steps, defects or impurities other than any that its description names, and it carries one such molecule in each cell.", "These are calculated steps on ideal slabs, and no forecast of whether or where a film grows, even where the methods agree. A rule that we built on such steps called 22 of 50 published cases of selective deposition rightly (44%), where always saying “no selectivity” gets 25.", "On the cobalt oxide, rev-vdW-DF2 and optB88-vdW nearly close the slab's gap (to 0.1 and 0.2 eV, against 0.9 in r²SCAN+rVV10 and 2.6 in HSE06-D3(BJ)), so their values there deserve less trust. For two layers' loss by heat they put the products 0.4 to 1.1 eV (18 to 36%) below r²SCAN+rVV10's, where HSE06-D3(BJ) put them 0.3 eV above."], "doubts": ["A real native oxide is disordered, has the metal beneath it, and is closer to Co(OH)₂ and rock-salt CoO, whose Co has six bonds. Wurtzite stands in for those because a rock-salt slab had several orbital states within about 0.1 eV, between which repeated runs differed. No Hubbard U is applied to Co.", "The fragment is taken as given. By r²SCAN+rVV10 at 250 °C and 10 Pa it forms at 10^-0.9 s⁻¹ for each site, and falls back at 10^-3.9 s⁻¹. That first reaction has doubts of its own.", "Some of these results are doubtful; see the notes after them."], "binding": {"value": {"quantity": "adsorption energy, which is negative where it binds. With its sign turned it's the barrier to desorption, if none lies in the way of adsorption", "eV": {"r²SCAN+rVV10": -0.14, "HSE06-D3(BJ)": -0.08, "optB88-vdW": -0.14, "rev-vdW-DF2": -0.1}, "agreement": "The slab's 4 methods with dispersion agree on the sign, and span 0.06 eV, or 43% of r²SCAN+rVV10's value."}, "held_by": "no bond or hydrogen bond, going by distances", "shortest_distances_Å": {"its H to the face's Co": 3.05}, "states": {"the surface alone": {"bonded_neighbours_Å": {"Co81": "O65 1.93, O77 1.95, O66 1.95, O105 2.00"}, "bader_charges_e": {"Co81": 1.26}, "moments_muB": {"cell": -0.18, "Co89": -2.6, "Co88": 2.58, "Co95": 2.58, "Co96": -2.57}, "gap_eV": {"r²SCAN+rVV10": 0.0, "HSE06-D3(BJ)": 0.11}, "band_edges_from_the_vacuum_eV": {"HSE06-D3(BJ)": {"highest_filled": -3.01, "lowest_empty": -2.89}}, "dipole_e_Å": -0.23}, "the free molecule": {"bonded_neighbours_Å": {"H164": "H165 0.74", "H165": "H164 0.74"}, "bader_charges_e": {"H164": 0.0, "H165": 0.0}, "homo_lumo_gap_eV": {"r²SCAN+rVV10": 10.91, "HSE06-D3(BJ)": 11.49}}, "the bound molecule": {"bonded_neighbours_Å": {"Co81": "O65 1.93, O66 1.95, O77 1.95, O105 2.00", "H164": "H165 0.75", "H165": "H164 0.75"}, "bader_charges_e": {"Co81": 1.27, "H164": 0.02, "H165": -0.03, "sum over the atoms from the gas": -0.01}, "moments_muB": {"cell": -1.0, "Co89": -2.67, "Co95": 2.58, "Co96": -2.57, "Co88": 2.57}, "gap_eV": {"r²SCAN+rVV10": 0.02, "HSE06-D3(BJ)": 0.07}, "dipole_e_Å": -0.27}}, "vibrations": {"method": "r²SCAN+rVV10, harmonic, with imaginary wavenumbers written as negative", "moving_atoms": "H2", "zero_point_energy_less_the_reactants_eV": 0.06, "wavenumbers_per_cm": [4319, 323, 293, 228, 153, 52]}, "positions_Å": "O65 14.18 1.06 12.06; O66 12.57 3.84 12.06; O77 11.13 1.02 12.36; Co81 12.71 2.06 12.83; O105 13.71 3.08 14.23; H164 11.80 0.92 15.71; H165 12.43 0.60 15.49"}, "notes_on_the_binding": ["HSE06-D3(BJ)'s values are less sure, since the program warned of the bound molecule (gap may close)."], "reactions": [{"sort": "transfer of its hydrogen to the fragment's acac", "equation": "Ru(acac)₂* + H₂ → RuH(acac)* + Hacac", "reacting_bonds": {"where_the_path's_search_began": "at the grafted Ru, with the molecule's hydrogen going straight to the acac", "bonds_to_form": ["H165–O138", "Ru121–H164"], "bonds_to_break": ["H164–H165"], "bonds_free_to_break_or_stay": ["Ru121–O138", "Ru121–O142"]}, "outcome": "Two saddles were found on the path.", "doubts": ["Some of these results are doubtful; see the notes after them."], "values": [{"quantity": "barrier, from the bound molecule to the highest saddle", "eV": {"r²SCAN+rVV10": 1.37, "HSE06-D3(BJ)": 1.49, "optB88-vdW": 1.43, "rev-vdW-DF2": 1.43}, "agreement": "The slab's 4 methods with dispersion span 0.12 eV, or 9% of r²SCAN+rVV10's value."}, {"quantity": "energy of the highest saddle, from the reactants apart", "eV": {"r²SCAN+rVV10": 1.23, "HSE06-D3(BJ)": 1.4, "optB88-vdW": 1.29, "rev-vdW-DF2": 1.33}, "agreement": "The slab's 4 methods with dispersion agree on the sign, and span 0.17 eV, or 14% of r²SCAN+rVV10's value."}, {"quantity": "reaction energy with all the products on the surface, from the reactants apart", "eV": {"r²SCAN+rVV10": 0.08, "HSE06-D3(BJ)": 0.08, "optB88-vdW": 0.34, "rev-vdW-DF2": 0.26}, "agreement": "The slab's 4 methods with dispersion agree on the sign, and span 0.26 eV, about a value near zero."}, {"quantity": "reaction energy with the by-product in the gas, from the reactants apart"}, {"quantity": "desorption energy of the by-product, which includes the surface's relaxation afterwards, with no barrier searched for", "eV": {"r²SCAN+rVV10": 0.95, "HSE06-D3(BJ)": 1.01, "optB88-vdW": 0.92, "rev-vdW-DF2": 0.69}, "agreement": "The slab's 4 methods with dispersion agree on the sign, and span 0.32 eV, or 34% of r²SCAN+rVV10's value."}], "notes": ["HSE06-D3(BJ)'s values are less sure, since the program warned of saddle 1, the path's end, the adsorbed complex and the surface after the step (dispersion reference change, gap may close).", "optB88-vdW's values are less sure, since the program warned of the surface after the step (unconfirmed state)."], "states": [{"state": "the path's start", "is": "a minimum", "energy_eV": -0.08, "lengths_Å": {"H165–O138": 3.42, "Ru121–H164": 3.83, "H164–H165": 0.75, "Ru121–O138": 2.06, "Ru121–O142": 2.0}}, {"state": "saddle 1", "is": "a saddle", "energy_eV": 1.23, "lengths_Å": {"H165–O138": 2.87, "Ru121–H164": 2.75, "H164–H165": 0.75, "Ru121–O138": 3.03, "Ru121–O142": 2.06}, "angles_deg": {"H164–H165–O138": 93, "Ru121–O138–H165": 64, "H165–H164–Ru121": 115, "O138–Ru121–H164": 62, "O142–Ru121–H164": 91}, "imaginary_wavenumber_per_cm": 105, "bonded_neighbours_Å": {"Ru121": "O152 1.98, O156 2.03, O142 2.06, O113 2.09, C125 2.23, C123 2.51", "O138": "C137 1.29, Co94 2.11", "O142": "C140 1.26, Ru121 2.06", "H164": "H165 0.75", "H165": "H164 0.75"}, "bader_charges_e": {"Ru121": 1.25, "O138": -1.27, "O142": -1.18, "H164": 0.04, "H165": -0.04}, "moments_muB": {"cell": -0.94, "Co89": -2.65, "Co94": -2.59, "Co59": -2.59, "Co91": -2.59}, "gap_eV": {"r²SCAN+rVV10": 0.03, "HSE06-D3(BJ)": 0.74}, "dipole_e_Å": -0.04, "other_bonds_since_the_reactants": "Co94–O138 formed"}, {"state": "intermediate 1", "is": "a minimum", "energy_eV": 0.28, "lengths_Å": {"H165–O138": 2.4, "Ru121–H164": 1.67, "H164–H165": 0.9, "Ru121–O138": 3.35, "Ru121–O142": 2.07}, "other_bonds_since_the_reactants": "Co94–O138 and Ru121–H165 formed"}, {"state": "saddle 2", "is": "a saddle", "energy_eV": 0.76, "lengths_Å": {"H165–O138": 1.24, "Ru121–H164": 1.63, "H164–H165": 1.06, "Ru121–O138": 3.09, "Ru121–O142": 2.07}, "angles_deg": {"H164–H165–O138": 148, "Ru121–O138–H165": 16, "H165–H164–Ru121": 89, "O138–Ru121–H164": 43, "O142–Ru121–H164": 98}, "imaginary_wavenumber_per_cm": 712, "bonded_neighbours_Å": {"Ru121": "H164 1.63, H165 1.93, O156 2.04, O142 2.07, O152 2.10, O113 2.14, C125 2.22, C123 2.53", "O138": "H165 1.24, C137 1.30", "O142": "C140 1.26, Ru121 2.07", "H164": "Ru121 1.63", "H165": "O138 1.24, Ru121 1.93"}, "bader_charges_e": {"Ru121": 1.16, "O138": -1.22, "O142": -1.19, "H164": -0.25, "H165": 0.41}, "moments_muB": {"cell": -0.99, "Co89": -2.67, "Co91": -2.59, "Co59": -2.58, "Co96": -2.58}, "gap_eV": {"r²SCAN+rVV10": 0.03, "HSE06-D3(BJ)": 0.51}, "dipole_e_Å": -0.28}, {"state": "the path's end", "is": "a minimum", "energy_eV": 0.08, "lengths_Å": {"H165–O138": 1.02, "Ru121–H164": 1.7, "H164–H165": 2.5, "Ru121–O138": 3.95, "Ru121–O142": 2.19}, "bonded_neighbours_Å": {"Ru121": "H164 1.70, O156 2.04, O152 2.04, O113 2.13, O142 2.19, C125 2.08, C123 2.22, C126 2.36", "O138": "H165 1.02, C137 1.32", "O142": "C140 1.28, Ru121 2.19", "H164": "C126 1.32, Ru121 1.70", "H165": "O138 1.02"}, "bader_charges_e": {"Ru121": 1.16, "O138": -1.2, "O142": -1.21, "H164": -0.1, "H165": 0.65}, "moments_muB": {"cell": -1.0, "Co89": -2.74, "Co85": -2.59, "Co88": 2.58, "Co95": 2.58}, "gap_eV": {"r²SCAN+rVV10": 0.02, "HSE06-D3(BJ)": 1.09}, "dipole_e_Å": -0.06, "other_bonds_since_the_reactants": "Ru121–C123, Ru121–C126 and C126–H164 formed"}, {"state": "the surface after the step", "is": "a minimum", "lengths_Å": {"Ru121–H164": 1.56}, "bonded_neighbours_Å": {"Ru121": "H164 1.56, O152 2.00, O156 2.01, O113 2.13, C123 2.10, C125 2.21", "H164": "Ru121 1.56"}, "bader_charges_e": {"Ru121": 1.04, "H164": -0.15}, "moments_muB": {"cell": -0.82, "Co89": -2.71, "Co88": 2.59, "Co95": 2.58, "Co85": -2.57}, "gap_eV": {"r²SCAN+rVV10": 0.02, "HSE06-D3(BJ)": 0.66}, "band_edges_from_the_vacuum_eV": {"HSE06-D3(BJ)": {"highest_filled": -4.23, "lowest_empty": -3.57}}, "dipole_e_Å": -0.29, "other_bonds_since_the_reactants": "Ru121–C123 formed"}, {"state": "the leaving gas", "is": "a molecule of C₅H₈O₂", "lengths_Å": {"H165–O138": 1.04}, "bonded_neighbours_Å": {"O138": "H165 1.04, C137 1.31", "O142": "C140 1.25", "H165": "O138 1.04"}, "bader_charges_e": {"O138": -1.2, "O142": -1.2, "H165": 0.65}, "homo_lumo_gap_eV": {"r²SCAN+rVV10": 4.02, "HSE06-D3(BJ)": 4.88}}], "vibrations_at_its_top": {"method": "r²SCAN+rVV10, harmonic, with imaginary wavenumbers written as negative", "moving_atoms": "C5H10O2", "zero_point_energy_less_the_reactants_eV": 0.04, "wavenumbers_per_cm": [4331, 3279, 3178, 3125, 3123, 3076, 3049, 2999, 2995, 1579, 1538, 1475, 1467, 1458, 1443, 1417, 1372, 1370, 1270, 1210, 1131, 1043, 1038, 1020, 1020, 945, 936, 842, 760, 660, 641, 560, 537, 445, 397, 344, 293, 256, 252, 226, 195, 190, 177, 165, 156, 148, 120, 101, 84, 48, -106]}, "positions_Å": {"saddle 1": "Co94 7.87 4.75 13.06; O113 8.38 2.18 14.38; Ru121 8.06 1.98 16.44; C123 6.53 0.15 15.64; C125 5.95 1.27 16.33; C136 8.37 6.87 15.98; C137 8.92 5.48 15.96; O138 8.44 4.67 15.09; C139 9.92 5.13 16.86; C140 10.50 3.84 16.99; C141 11.92 3.74 17.48; O142 9.96 2.74 16.70; H143 8.95 7.54 16.61; H144 8.33 7.29 14.97; H145 7.34 6.84 16.35; H146 10.39 5.93 17.40; H147 12.55 3.50 16.62; H148 12.01 2.92 18.19; H149 12.27 4.67 17.92; O152 9.16 0.34 16.61; O156 7.79 2.12 18.44; H164 6.95 4.18 17.65; H165 6.51 4.60 17.21", "the surface after the step": "O113 8.13 2.24 14.31; Ru121 7.89 1.46 16.28; C123 6.50 0.08 15.52; C125 5.72 1.08 16.21; O152 9.89 1.54 16.24; O156 7.84 0.87 18.20; H164 7.42 2.92 16.60"}, "notes_on_the_results": {"doubts": ["At saddle 1 none of the step's own bonds is clearly forming or breaking: each is either well beyond a bond's length or little changed by the unstable mode, in which H165 moves most. So it's either a very loose saddle or that of another motion on the way, such as a group's turning. Values that rest on it are this path's, and a better path may lie lower."]}}], "rates": {"about": "Rates are by transition-state theory, from each named method's energies on r²SCAN+rVV10's structures, with a value for each temperature. The spread is the range of the methods' logarithms. rev-vdW-DF2 and optB88-vdW are close kin, so their agreement shows little. Gases are ideal, with their translation, rigid rotation, symmetry number and spin. Calculated vibrations are r²SCAN+rVV10's harmonic ones, of the whole molecule and of the surface's light atoms that it engages. A small imaginary one counts as real, and any under 50 cm⁻¹ is raised to that. Every site is taken to cover 0.2 nm², to match the calculated one, to ignore its neighbours and to trap each molecule that strikes it while it's empty. Desorption follows from that by detailed balance. “At once” marks a constant over kT/h, about 10¹³ s⁻¹, where this theory fails and no spread is given. A reaction's rate is how fast an unreacted site is converted for good, if that were its only reaction. A product can fall back until its by-product leaves, or until a further step uses it up, which is assumed to take a second. Only the time that a site spends unreacted is counted, so a rate can exceed that step's. The rate includes the wait for a molecule, so it can't exceed the collisions, and methods that all reach that limit may still differ on the barrier. Tunnelling, other conformers and a weakly bound molecule's free gliding are left out, so the spread isn't the whole error. These are single steps on an ideal face, and not rates of growth.", "celsius": [150, 250, 350, 450], "gas_pressure_Pa": 10, "log10_collisions_with_a_site_per_second": [5.3, 5.2, 5.2, 5.1], "the_whole_molecule": {"vibrations": "calculated", "entropy_of_adsorption_J_per_mol_K_at_250_C_and_1_bar": -69, "desorption": {"log10_prefactor_per_second_at_250_C": 12.6, "arrhenius_activation_energy_eV_at_250_C": {"r²SCAN+rVV10": 0.05, "rev-vdW-DF2": 0.01, "optB88-vdW": 0.05}, "log10_rate_constant_per_second": {"r²SCAN+rVV10": [12.0, 12.1, 12.2, 12.2], "rev-vdW-DF2": [12.5, 12.5, 12.5, 12.5], "optB88-vdW": [12.0, 12.1, 12.2, 12.2], "HSE06-D3(BJ)": [12.6, 12.6, 12.6, 12.6], "spread": [0.6, 0.5, 0.4, 0.4]}}, "log10_share_of_sites_taken_if_it_did_not_react": {"r²SCAN+rVV10": [-6.7, -6.9, -7.0, -7.1], "rev-vdW-DF2": [-7.2, -7.3, -7.3, -7.4], "optB88-vdW": [-6.7, -6.9, -7.0, -7.1], "HSE06-D3(BJ)": [-7.4, -7.4, -7.4, -7.4], "spread": [0.7, 0.5, 0.4, 0.3]}}, "reactions": [{"equation": "Ru(acac)₂* + H₂ → RuH(acac)* + Hacac", "vibrations": "calculated", "over_its_transition_state_from_the_bound_molecule": {"log10_prefactor_per_second_at_250_C": 12.3, "arrhenius_activation_energy_eV_at_250_C": {"r²SCAN+rVV10": 1.36, "rev-vdW-DF2": 1.42, "optB88-vdW": 1.42, "HSE06-D3(BJ)": 1.48}, "log10_rate_constant_per_second": {"r²SCAN+rVV10": [-4.0, -0.9, 1.2, 2.8], "rev-vdW-DF2": [-4.6, -1.4, 0.8, 2.4], "optB88-vdW": [-4.6, -1.4, 0.8, 2.4], "HSE06-D3(BJ)": [-5.3, -2.0, 0.3, 2.0], "spread": [1.3, 1.1, 0.9, 0.8]}}, "log10_reverse_rate_constant_per_second": {"r²SCAN+rVV10": [1.9, 4.4, 6.1, 7.3], "rev-vdW-DF2": [3.0, 5.2, 6.7, 7.9], "optB88-vdW": [4.3, 6.3, 7.7, 8.7], "HSE06-D3(BJ)": [0.0, 2.8, 4.7, 6.1], "spread": [4.3, 3.5, 3.0, 2.6]}, "desorption_of_its_by_product": {"log10_prefactor_per_second_at_250_C": 18.6, "arrhenius_activation_energy_eV_at_250_C": {"r²SCAN+rVV10": 0.85, "rev-vdW-DF2": 0.58, "optB88-vdW": 0.82, "HSE06-D3(BJ)": 0.91}, "log10_rate_constant_per_second": {"r²SCAN+rVV10": [8.4, 10.4, 11.7, 12.6], "rev-vdW-DF2": [11.6, 12.9, "at once", "at once"], "optB88-vdW": [8.8, 10.7, 11.9, 12.8], "HSE06-D3(BJ)": [7.7, 9.8, 11.2, 12.2], "spread": [3.9, 3.1, null, null]}}, "log10_chance_that_a_colliding_molecule_reacts_before_it_leaves": {"r²SCAN+rVV10": [-15.9, -13.0, -10.9, -9.4], "rev-vdW-DF2": [-17.1, -13.9, -11.7, -10.1], "optB88-vdW": [-16.6, -13.5, -11.4, -9.8], "HSE06-D3(BJ)": [-18.0, -14.6, -12.3, -10.6], "spread": [2.1, 1.6, 1.4, 1.2]}, "log10_rate_per_site_per_second": {"r²SCAN+rVV10": [-10.7, -7.8, -5.8, -4.3], "rev-vdW-DF2": [-11.8, -8.7, -6.5, -5.0], "optB88-vdW": [-11.4, -8.3, -6.2, -4.7], "HSE06-D3(BJ)": [-12.7, -9.4, -7.1, -5.5], "spread": [2.0, 1.6, 1.3, 1.2]}}]}, "notes_on_the_results": {"doubts": ["D3's coefficients for Ru switch near these structures, by a step of about 0.13 eV for each such atom, so HSE06-D3(BJ)'s values are less sure."]}, "run_times": ["r²SCAN+rVV10 relaxation in our DFT code, with the learned potential PET-MAD, given Zn for Co, choosing the steps, 6 runs (150 to 165 atoms): 828 to 2,257 s each on 16 vCPUs (AMD EPYC, Intel Xeon).", "r²SCAN+rVV10 single point in our DFT code, with a search for lower electronic states, 11 runs (150 to 165 atoms): 503 to 2,188 s each on 16 vCPUs (AMD EPYC, Intel Xeon).", "r²SCAN+rVV10 relaxation of a molecule in our DFT code, with the learned potential PET-MAD choosing the steps, 2 runs (2 to 15 atoms): 13 to 43 s each on 8 vCPUs (AMD EPYC, Intel Xeon).", "r²SCAN+rVV10 single point of a molecule in our DFT code, with a search for lower electronic states, 2 runs (2 to 15 atoms): 18 to 49 s each on 8 vCPUs (AMD EPYC, Intel Xeon).", "search for the step's paths with the learned potential PET-MAD and D3(BJ) (165 atoms): 3,823 s on 16 vCPUs (AMD EPYC).", "first guesses at the step's saddles with the learned potential PET-MAD and D3(BJ) (165 atoms): 928 s on 16 vCPUs (AMD EPYC 9755).", "searches for saddles and their ends with a learned potential, and not DFT, 3 runs (165 atoms): 21 to 306 s each on one shared H100.", "turning groups about their bonds, with no energies: 2 s on 4 vCPUs (Intel Xeon).", "checks of the proposed structures with the learned potential PET-MAD and D3(BJ) (165 atoms): 683 s on 8 vCPUs (AMD EPYC).", "r²SCAN+rVV10 search for saddles and their ends in our DFT code, with the learned potential PET-MAD, given Zn for Co, choosing the steps, 6 runs (165 atoms): 2,162 to 15,459 s each on 16 vCPUs (AMD EPYC).", "anneals by molecular dynamics, and relaxations with a learned potential, and not DFT (150 atoms): 17 s on one shared H100.", "rev-vdW-DF2 single point of a molecule in our DFT code, with a search for lower electronic states, 2 runs (2 to 15 atoms): 10 to 97 s each on 8 vCPUs (AMD EPYC, Intel Xeon).", "optB88-vdW single point of a molecule in our DFT code, with a search for lower electronic states, 2 runs (2 to 15 atoms): 10 to 95 s each on 8 vCPUs (AMD EPYC, Intel Xeon).", "HSE06-D3(BJ) single point of a molecule in our DFT code, with a search for lower electronic states, 2 runs (2 to 15 atoms): 9 to 97 s each on 8 vCPUs (AMD EPYC, Intel Xeon).", "rev-vdW-DF2 single point in our DFT code, with a search for lower electronic states (163 atoms): 604 s on 16 vCPUs (Intel Xeon).", "optB88-vdW single point in our DFT code, with a search for lower electronic states (163 atoms): 366 s on 16 vCPUs (Intel Xeon).", "HSE06-D3(BJ) single point in our DFT code, with a search for lower electronic states (163 atoms): 2,852 s on 16 vCPUs (Intel Xeon).", "rev-vdW-DF2 single points on 5 structures in our DFT code, with a search for lower electronic states (165 atoms): 1,968 s on 16 vCPUs (Intel Xeon).", "optB88-vdW single points on 5 structures in our DFT code, with a search for lower electronic states (165 atoms): 3,677 s on 16 vCPUs (Intel Xeon).", "HSE06-D3(BJ) single points on 5 structures in our DFT code, with a search for lower electronic states (165 atoms): 30,041 s on 16 vCPUs (Intel Xeon).", "r²SCAN+rVV10 force constants by finite differences in our DFT code, 11 runs (150 to 165 atoms): 809 to 5,517 s each on 16 vCPUs (AMD EPYC, Intel Xeon).", "r²SCAN+rVV10 force constants by finite differences in our DFT code, 2 runs (2 to 15 atoms): 25 to 406 s each on 8 vCPUs (AMD EPYC)."]}